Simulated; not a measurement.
{"formula": "SrAlSn3", "space_group": "I4mm", "property": "electric field gradients and quadrupole couplings", "method": {"name": "r²SCAN", "program": "dft", "known_error": "In our tests on 74 crystals, 83 quadrupole couplings of various elements lay typically 10% from the measured ones, and within 25% four times in five, though small ones can be far off."}, "notes": ["The gradients are for atoms at rest. Vzz is the tensor's principal value of largest size. A coupling is the size of eQVzz/h, for the isotope's tabulated quadrupole moment Q (Stone, IAEA, INDC(NDS)-0833, 2021). A site's number counts its element's sites in the structure's order.", "Spin–orbit coupling is left out, which can move the gradients at and beside Sn. In our tests it moved some heavy elements' by next to nothing, and Bi's in Bi₂Se₃ by over half.", "The remaining notes are on the crystal's structure and ground state.", "r²SCAN puts grey tin, the reference for Sn, about 0.1 eV per atom too far below white tin, the metal (against the real difference in Mehl et al., arXiv:2010.07168). So a metal's formation energy can be about 0.1 eV too high for each Sn atom, as our fit to measured intermetallics also finds, with a wide scatter. That changes its energy above the hull only where elemental Sn is a competing phase."], "caution": "Some of these results are doubtful; see the notes after them.", "values": {"sites": {"Sr": {"Vzz_1e21_V_per_m2": -3.04, "asymmetry": 0.0, "isotope": "87Sr", "quadrupole_coupling_size_MHz": 22.4, "highest_NQR_line_MHz": 3.74}, "Al": {"Vzz_1e21_V_per_m2": -0.82, "asymmetry": 0.0, "Vzz_axis": "along c (towards a neighbouring Sn)", "isotope": "27Al", "quadrupole_coupling_size_MHz": 2.92, "highest_NQR_line_MHz": 0.876}, "Sn1": {"Vzz_1e21_V_per_m2": -14.2, "asymmetry": 0.0}, "Sn2": {"Vzz_1e21_V_per_m2": 14.8, "asymmetry": 0.8}}}, "structure": {"cell": {"a": 5.313, "c": 10.17}, "sites": [["Sr", "2a", 0, 0, 0], ["Al", "2a", 0, 0, 0.3502], ["Sn", "2a", 0, 0, 0.6168], ["Sn", "4b", 0, 0.5, 0.2505]], "relaxed_in": "r²SCAN", "starting_structure": "a calculated one from the Alexandria database"}, "ground_state": {"method": "r²SCAN", "program": "dft", "energy_above_hull_meV_per_atom": 102, "magnetic_order": "none"}, "notes_on_the_results": {"notes": ["By Löwdin's projections, Al's p orbital along the axis of Vzz holds 0.75 electrons, and the two across it 0.71 each on average. These counts move charge from anions to cations, so they compare only between sites with like neighbours, and to about 0.03 electron. In our tests an imbalance of under 0.2 electron followed the gradient poorly.", "At Sr, Sn1 and Sn2, a coarser mesh of k-points may change the gradient by up to a quarter, or by 0.04 × 10²¹ V/m² where it is small.", "The remaining notes are on the crystal's structure and ground state.", "The crystal's relaxation began in space group Fmm2 with 5 atoms in the primitive cell, and ended within 0.03 Å of the higher symmetry of space group I4mm."]}, "run_times": {"this_property": ["r²SCAN single point with electric field gradients (5 atoms, 3,200 k-points): 11 s on 16 vCPUs (AMD EPYC).", "r²SCAN single point with electric field gradients (5 atoms, 1,600 k-points): 16 s on 4 vCPUs (AMD EPYC).", "r²SCAN single point (5 atoms, 600 k-points): 10 s on 4 vCPUs (AMD EPYC).", "Together these used 4.7 vCPU-minutes."]}}